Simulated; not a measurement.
{"formula": "YAgAu", "space_group": "Cmcm", "property": "Mössbauer parameters", "of": {"nucleus": "197Au"}, "method": {"name": "r²SCAN", "program": "dft", "known_error": "Those of linear gold(I) were 11 to 38% too small, and those of square-planar gold(III) up to 1.9 mm/s off, most of all where the measured one is near zero."}, "notes": ["Spin–orbit coupling is left out, which can move the gradients at and beside Au. In our tests it moved some heavy elements' by next to nothing, and Bi's in Bi₂Se₃ by over half.", "The line was fitted to shifts from −1.47 to +2.45 mm/s, so one outside that range may be further off."], "values": {"sites": {"Au": {"isomer_shift_mm_per_s": null, "quadrupole_splitting_mm_per_s": -1.5, "Vzz_1e21_V_per_m2": -13.7, "asymmetry": 0.43, "Vzz_axis": "along b (along its bonds to Ag and Y)"}}}, "structure": {"cell": {"a": 5.253, "b": 9.096, "c": 5.285}, "sites": [["Y", "4c", 0, 0.2404, 0.25], ["Ag", "4c", 0, 0.5704, 0.25], ["Au", "4c", 0, 0.9053, 0.25]], "relaxed_in": "r²SCAN", "starting_structure": "a calculated one from the Open Quantum Materials Database"}, "ground_state": {"method": "r²SCAN", "program": "dft", "energy_above_hull_meV_per_atom": 0, "magnetic_order": "none"}, "notes_on_the_results": {"notes": ["The parameters are for atoms at rest. Velocities are for the γ ray of 77.3 keV. The splitting has the sign of eQVzz, for the ground level's tabulated quadrupole moment Q of +547 mb (Stone, IAEA, INDC(NDS)-0833, 2021).", "At Au the isomer shift comes out as +5.36 mm/s.", "By Löwdin's projections in the DFT code, Au's d orbitals hold 9.61 electrons, and dxy + dx²−y² − (dxz + dyz)/2 − dz² is +0.01, with z along the axis of Vzz. These counts move charge from anions to cations, so they compare only between sites with like neighbours, and to about 0.03 electron. A positive imbalance makes Vzz more positive, but uneven p orbitals, which aren't counted, often outweigh it.", "The isomer shift is against a source in Pt, from the density at the nucleus by a straight line that is fitted to the measured shifts of 12 sites. It misses those by nearly a fifth of their range, so the shift isn't given as a value."]}, "run_times": {"this_property": ["r²SCAN single point with electric field gradients (6 atoms, 3,328 k-points): 51 s on 4 vCPUs (Intel Xeon).", "r²SCAN single point with electric field gradients on a coarser k-mesh as a check (6 atoms, 1,600 k-points): 73 s on 4 vCPUs (Intel Xeon).", "r²SCAN single point (6 atoms, 672 k-points): 26 s on 4 vCPUs (AMD EPYC).", "Together these used 10 vCPU-minutes."]}}